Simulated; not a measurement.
{"formula": "Gd2VO4(AsO4)", "space_group": "I-4m2", "property": "Bader charges", "method": {"name": "r²SCAN, with Bader's analysis of the density", "program": "our DFT code", "known_error": "In our tests on over 100 crystals, our DFT code's and VASP's mean charges of an element differed by 0.01 e in the median, and by about 0.3 e at most, in perchlorates, where our DFT code's match a calculation with all the electrons."}, "notes": ["Sites are numbered by element in the order of the structure's list, and are given only where an element's atoms differ by 0.05 e or more.", "A Bader charge is not an oxidation state: in a salt it's usually smaller, and in an alloy it also counts how the atoms share the space.", "Our own script averages the atoms' charges, and gives any maximum of the density on a bond between two like atoms of a non-metal or metalloid to those atoms.", "The remaining notes are on the crystal's structure and ground state.", "In a wide-gap oxide of Ti, V, Nb, Ta, Mo or W, the gap in r²SCAN is typically 0 to 15% below the measured edge of absorption, by our tests.", "r²SCAN can choose the wrong magnetic order, or give one to a crystal that really has none."], "caution": "The crystal's structure or ground state is in some doubt; see the notes after the results.", "structure": {"cell": {"a": 7.185, "c": 6.351}, "sites": [["Gd", "2a", 0, 0, 0], ["Gd", "2c", 0, 0.5, 0.25], ["V", "2b", 0, 0, 0.5], ["As", "2d", 0, 0.5, 0.75], ["O", "8i", 0.1822, 0, 0.6726], ["O", "8i", 0.32, 0, 0.079]], "relaxed_in": "r²SCAN", "starting_structure": "a calculated one, made by putting other elements into a structure from the Materials Project or the Crystallography Open Database and relaxing it with the learned potential PET-OMat"}, "values": {"mean_charges_e": {"Gd": 2.27, "V": 2.27, "As": 2.84, "O": -1.21}, "charges_of_unlike_sites_e": {"O1": -1.13, "O2": -1.28}, "mean_basin_volumes_Å3": {"Gd": 13.9, "V": 7.5, "As": 7.7, "O": 15.1}}, "ground_state": {"method": "r²SCAN", "program": "our DFT code", "energy_above_hull_meV_per_atom": 0, "magnetic_order": "ferrimagnetic", "kind_of_order_is_decided_in_this_method": false}, "notes_on_the_results": {"notes": ["The remaining notes are on the crystal's structure and ground state.", "The magnetic order is undecided, since the lowest states are too close to rank with confidence. Its opposed Gd moments are equal, as in an antiferromagnet, and it counts as ferrimagnetic only because no symmetry relates their sites."]}, "run_times": {"this_property": ["Our DFT code, r²SCAN single point with Bader charges (12 atoms, 256 k-points, spin-polarised): 1.9 min on 4 vCPUs (Intel Xeon)."]}}